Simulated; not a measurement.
{"formula": "MgPd2Zn2", "space_group": "P4/mbm", "property": "optical response and colour of a metal", "method": {"name": "r²SCAN", "program": "dft", "known_error": "In our tests on 21 metals, its reflectance near 633 nm missed the measured one by 4 percentage points in the median, but by 19 to 28 in copper, TiN and AuAl₂, and in an earlier test by 38 in VN."}, "notes": ["The spectrum is that of independent particles, without local fields or spin–orbit coupling. The free electrons' damping isn't calculated, but taken as 0.1 eV. The transitions between bands are smeared by 0.1 eV, and their lifetimes, which would smooth peaks and dips, are left out.", "A reflectance is a flat surface's at normal incidence, and the colour is that of its mirror reflection in daylight. They and ε are means over polarisations. The film is free-standing and has that mean ε, and the sunlight is AM1.5G. The sphere is far smaller than the wavelength, and a value for a range is a mean over photon energy.", "The lowest plasmon is taken as the first energy at which ε₁ rises through zero with an ε₂ under 2, or under 5 if that zero is sharp. The strongest peak of energy loss can lie far higher. Over 8 eV ε₁ often grazes zero, so the plasmon can be many eV wide, and another zero could have counted. Its energy hasn't been tested against measurement."], "structure": {"cell": {"a": 7.278, "c": 2.918}, "sites": [["Mg", "2a", 0, 0, 0], ["Pd", "4g", 0.1483, 0.6483, 0], ["Zn", "4h", 0.3515, 0.8515, 0.5]], "relaxed_in": "r²SCAN", "starting_structure": "a calculated one from the Alexandria database"}, "values": {"unscreened_plasma_energy_of_free_electrons_eV": 6.47, "least_unscreened_plasma_energy_over_polarisations_eV": 5.88, "polarisation_of_plasmon_and_onset": "across c", "lowest_plasmon_eV": 10.3, "interband_onset_eV": null, "reflectance_percent": {"450 nm": 55, "550 nm": 57, "633 nm": 60, "650 nm": 59}, "permittivity_at_633_nm": {"ε1": -8.7, "ε2": 15}, "interband_ε2": {"0.5 eV": 40, "0.75 eV": 34, "1 eV": 21, "1.25 eV": 13, "1.5 eV": 11, "2 eV": 13, "3 eV": 8.6, "5 eV": 5.2}, "plasmonic_quality_−ε1/ε2_at_633_nm": 0.59, "colour_CIELAB": {"L*": 80, "a*": 0, "b*": 2, "C*": 2}, "sunlight_absorbed_by_an_opaque_piece_percent": 32, "daylight_through_a_10_nm_film_percent": 31, "width_of_hyperbolic_range_eV": 0.0, "absorption_of_a_small_sphere_in_water_um2_per_um3": {"400 to 700 nm": 21, "700 to 1350 nm": 6.4}, "mean_interband_ε2_from_800_to_2500_nm": 22}, "ground_state": {"method": "r²SCAN", "program": "dft", "energy_above_hull_meV_per_atom": 85, "magnetic_order": "none"}, "notes_on_the_results": {"notes": ["The free electrons' plasma energy is 6.47 eV (6.7 across c and 5.9 along c). The plasmon is given for light polarised across c, where the crystal conducts best. With the transitions between bands, the lowest plasmon lies at 10.30 eV, where that polarisation's ε₁ rises through zero and ε₂, with the free electrons' part, is 1.7.", "Up to 8 eV, the mean ε₂ of the transitions between bands has a local peak of 17 at 1.8 eV. For light polarised across c, the ε₂ of the transitions between bands is already over 1 at 0.3 eV, the lowest energy that is looked at, so no onset is given. A clear window, in which it stays under 1 just above the plasmon, is looked for only where the plasmon lies under 5 eV.", "At 633 nm, by axis, ε is −13 + 18i across c and −0.07 + 9.0i along c. Depending on the polarisation, it reflects 69% across c and 41% along c, a contrast of 28 points.", "The absorption of a small sphere of it in water has no strong, clear peak between 0.5 and 5 eV, but rises to 97 μm² per μm³ by 5 eV. The sphere's plasmon needs ε₁ near −3.5 and a small ε₂.", "From 3.06 eV to 4.37 eV, ε₁ is negative for one polarisation and positive for another, and that is the widest of several such stretches. But to count as hyperbolic it has to be larger in size than ε₂ in both, and no such range is 0.05 eV wide. Within that stretch it comes nearest at 3.72 eV, where ε is −3.2 + 6.2i across c and 1.9 + 8.5i along c."]}, "run_times": {"this_property": ["r²SCAN single point with independent-particle optics (10 atoms, 400 k-points, 200-point k-mesh for the optics, 141 bands, k·p interpolation between the k-points): 3.0 min on 4 vCPUs (Intel Xeon)."]}}